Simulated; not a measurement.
{"formula": "K2Cu2PuTe4", "space_group": "C2/m", "property": "band gap", "method": {"name": "HSE06, without phonons or spin–orbit coupling", "program": "dft", "known_error": "In our tests HSE06 left no gap in two magnets that are measured to have one of about 1 eV or more."}, "notes": ["The calculation keeps the crystal's symmetry, so it could miss a gap that needs orbitals or charges to order, or atoms to pair.", "The remaining notes are on the crystal's structure and ground state.", "A partly filled 5f shell has several states in r²SCAN, and a calculation can end in one that is up to 0.1 eV per atom above the lowest, with another gap and another ranking of the magnetic orders. In our tests, r²SCAN's volumes for metals with moments on plutonium ran from 6% too small to 10% too large.", "The ground state's moments on plutonium are the spins alone, without the orbital moments that spin–orbit coupling brings. The real moments on plutonium, and their order, may be quite different, and in many such metals they vanish.", "DFT can miss strong correlation in the 5f bands of plutonium, so the real states at the Fermi level may be quite different.", "r²SCAN+rVV10 can give a metal moments that are too large, or that the real one lacks, and can choose the wrong order."], "values": {"band_gap_eV": 0.0}, "structure": {"cell": {"a": 15.773, "b": 4.252, "c": 8.431, "beta": 109.6}, "sites": [["K", "4i", 0.1318, 0, 0.5518], ["Cu", "4i", 0.3127, 0, 0.0063], ["Pu", "2a", 0, 0, 0], ["Te", "4i", 0.2048, 0, 0.1877], ["Te", "4i", 0.4748, 0, 0.2418]], "relaxed_in": "r²SCAN+rVV10", "starting_structure": "a calculated one from the Alexandria database"}, "ground_state": {"method": "r²SCAN+rVV10", "program": "dft", "energy_above_hull_meV_per_atom": 3, "band_gap_eV": 0.0, "band_gap_with_spin_orbit_eV": 0.0, "magnetic_order": "antiferromagnetic"}, "run_times": {"this_property": ["HSE06 single point with band energies (18 atoms, 30 k-points, bands at 8 k-points, spin-polarised): 99 min on 32 vCPUs (AMD EPYC).", "PBEsol+U single point, 3 runs (18 atoms, 6 k-points, spin-polarised): 42 s to 7.9 min each on 4 vCPUs (Intel Xeon), summing to 10 min.", "PBEsol+U search for the lowest filling of the orbitals (18 atoms, 6 k-points, spin-polarised, light settings): 7.7 min on 4 vCPUs (Intel Xeon).", "HSE06 single point with band energies, with its SCF unconverged, 6 runs (18 atoms, 30 k-points, bands at 8 k-points, spin-polarised): 4.8 to 13 min each on 32 vCPUs (Intel Xeon), summing to 52 min.", "Together these used 82 vCPU-hours."]}}